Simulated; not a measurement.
{"property": "adsorption energy", "adsorbate": "SiF4", "adsorbate_name": "silicon tetrafluoride", "adsorbate_formula": "F4Si", "surface": "a free monolayer of h-BN", "series": ["Adsorption of the compounds SiX4 on a free monolayer of h-BN, changing the ligands", "Adsorption of SiF4 on layered materials, changing the material"], "definition": "The energy of the slab with one adsorbate, less those of the relaxed clean slab and the free adsorbate, so that a negative one means binding. It has no zero-point, thermal or spin–orbit term.", "method": "Plane-wave PAW DFT, with a dipole correction and Gaussian smearing of 0.01 eV, extrapolated to none. r²SCAN+rVV10 relaxed the slabs at a cutoff of 570 eV with the Γ point. rev-vdW-DF2, RPBE-D3, HSE06-D3 and ωB97M-V are self-consistent single points on those structures, at 510 eV (570 for ωB97M-V). D3 is the dftd3 library's, with zero damping for RPBE and Becke–Johnson damping for HSE06. The free adsorbate is in a box, at Γ. The DFT code's cutoffs are the middle of a smooth edge, and its single points have its search for lower electronic states. The slab's runs have no spin, and that with the adsorbate was tested for a magnetic state.", "slab": "The sheet has the bulk crystal's lattice, and one atom is held so that it can't drift. Its cell has 25 B and 25 N, and one adsorbate on one side, which is 0.74 per nm².", "search": "The learned potential PET-MAD with D3 and another learned potential proposed poses from 208 starts and 48 further moves. DFT took a few steps in 10 trials, and went on to relax 4. The search was for the whole molecule, and didn't look for its reactions, whose products may lie much lower. Starts were put in contact, so a barrier may lie between the gas and a structure here.", "known_errors": "Against 9 measured energies of hydrocarbons, N₂ and CO on graphite or graphene, r²SCAN+rVV10 passed our check. It missed them by 0.01 eV on average (3% of their mean), and changes between like cases by 0.02 eV (7%). The other methods' errors in the energies were 6% in rev-vdW-DF2 and 6% in RPBE-D3. None of those adsorbates had F or Si, so this case counts as unchecked. In 76 adsorptions of molecules on silicon and, less often, its oxide and nitride, mostly weak ones, the mean differences from our values corrected to CCSD(T) were 8% (0.05 eV) for r²SCAN+rVV10, 10% for rev-vdW-DF2, 12% for ωB97M-V, 15% for RPBE-D3 and 17% for HSE06-D3. In 70 random cases, two searches that were at least as thorough as this one differed by over 0.05 eV in five (by up to 1.2 eV, or about 50%), and in a sixth only one of them found a minimum with the molecule whole. So a lower structure is missed in a few per cent or more. In 25 cases, 1.3 to 2 times the area moved the energy by 0.02 eV on average (1%), and 0.19 at most. In 27 cases on nine crystalline faces, a slab half as thick again moved it by 0.01 eV on average (1%) and 0.08 at most, but on rutile TiO₂(110) the thickness moved it by up to 0.3 eV (12%).", "adsorption_energy_eV": {"r²SCAN+rVV10": -0.26, "rev-vdW-DF2": -0.19, "RPBE-D3": -0.19, "HSE06-D3": -0.23, "ωB97M-V": -0.26}, "agreement": "The 5 functionals agree on the sign. They span 0.07 eV, or 27% of r²SCAN+rVV10's value.", "in_r²SCAN+rVV10": {"geometry": {"about": "A bond here is a distance within 0.4 Å of the sum of two covalent radii, or 0.3 Å with H.", "binding": "No atom of it is within bonding distance of the surface, and it has no ordinary hydrogen bond.", "pair_that_comes_nearest_to_a_bond_ang": {"adsorbate Si to surface N": 3.46}, "height_of_its_lowest_F_over_the_outermost_B_and_N_ang": 2.97, "its_most_changed_bonds_free_and_adsorbed_ang": {"Si–F": [[1.559, 1.56], [1.559, 1.56], [1.559, 1.56], [1.559, 1.56]]}, "largest_move_in_the_slab_but_for_H_ang": {"N": 0.03}, "shortest_distance_to_its_periodic_images_ang": 9.95}, "parts_of_the_energy_eV": {"straining_the_slab": 0.0, "straining_the_adsorbate": 0.0, "joining_the_two_in_those_shapes": -0.26}, "rVV10's_term_within_the_whole_eV": -0.16, "bader_charges_e": {"net_on_the_adsorbate's_atoms": -0.02}, "dipole_of_the_free_adsorbate_debye": 0.0, "shift_of_the_vacuum_level_on_adsorption_eV": 0.02, "vibrations": {"about": "Harmonic and unscaled. The slab is fixed. Modes against the surface are rough, and those under 100 cm⁻¹ aren't listed.", "free_per_cm": [1028, 1026, 1025, 790, 381, 380, 380, 260, 259], "adsorbed_per_cm": [1021, 1021, 1020, 788, 379, 379, 373, 261, 261], "change_of_zero_point_energy_on_adsorption_eV": 0.01}, "structure": {"about": "In Å, from the slab's nearest atom, with z along the outward normal.", "cell_ang": [[12.503, 0.0, 0.0], [-6.251, 10.828, 0.0], [0.0, 0.0, 17.0]], "adsorbate": ["Si 0.00 -2.89 3.48", "F 0.01 -1.41 2.98", "F 1.28 -3.63 2.98", "F 0.00 -2.89 5.04", "F -1.28 -3.62 2.98"], "nearest_atoms_of_the_slab": ["B 0.00 0.00 0.00", "B 2.50 -4.33 0.00", "B -2.50 -4.33 0.00", "N 0.00 -2.89 0.02", "N 1.25 -0.72 -0.01", "N -2.50 -2.89 0.00", "N 1.25 -5.05 -0.01", "N -1.25 -0.72 0.00", "N 2.50 -2.89 -0.01", "N -1.25 -5.05 -0.01", "B -1.25 -2.16 0.00", "B 1.25 -2.16 0.00", "B 0.00 -4.33 0.00"]}}, "orbital_levels_from_the_vacuum_eV": {"about": "A thin slab's edges differ from a thick crystal's, and may be those of either face. An empty level within 1.2 eV of the vacuum is left out.", "r²SCAN+rVV10": {"clean_slab_over_the_whole_zone": {"highest_filled": -6.03}, "free_adsorbate": {"highest_filled": -11.15}, "clean_slab_on_the_mesh": {"highest_filled": -6.44}, "with_the_adsorbate_on_the_mesh": {"highest_filled": -6.46, "shares_of_those_on_the_adsorbate": [0.0]}}, "HSE06": {"clean_slab_over_the_whole_zone": {"highest_filled": -6.57}, "free_adsorbate": {"highest_filled": -12.4}, "clean_slab_on_the_mesh": {"highest_filled": -7.0}, "with_the_adsorbate_on_the_mesh": {"highest_filled": -7.02, "shares_of_those_on_the_adsorbate": [0.0]}}}, "runs_below": "They are those on the slab with its adsorbate, and any that ran out of memory. The references' had like inputs, and are left out with their warnings. The first steps were stopped after six on purpose, which the DFT code can call a failure.", "run_times": ["relaxations with a learned potential, and not DFT (55 atoms): 21 s on one shared H100.", "search for poses with the learned potential PET-MAD-S 1.6.0 and D3 (55 atoms): 633 s on 16 vCPUs (AMD EPYC).", "r²SCAN+rVV10 first steps from several poses in the DFT code, 3 runs (55 atoms): 85 to 331 s each on 8 vCPUs (AMD EPYC, Intel Xeon).", "r²SCAN+rVV10 relaxation, 4 runs (55 atoms): 14 to 120 s each on 8 vCPUs (AMD EPYC).", "r²SCAN+rVV10 forces at displaced structures, for vibrations, in the DFT code (55 atoms): 417 s on 8 vCPUs (Intel Xeon).", "r²SCAN+rVV10 single point, 2 runs (55 atoms): 53 to 165 s each on 8 vCPUs (AMD EPYC, Intel Xeon).", "rev-vdW-DF2 and RPBE single points (55 atoms): 21 s on 8 vCPUs (AMD EPYC).", "HSE06 single point (55 atoms): 217 s on 8 vCPUs (Intel Xeon).", "ωB97M-V single point (55 atoms): 176 s on 8 vCPUs (AMD EPYC)."]}